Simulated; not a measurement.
{"formula": "TaCoNiIr", "space_group": "Pmmm", "property": "magnetic moments under pressure", "method": {"name": "r²SCAN, from cells of slightly less and more volume with the shape and atoms relaxed, at 0 K", "program": "dft", "known_error": "In our tests of r²SCAN on three strongly magnetic metals, the net moment's fall with pressure was within 12% of the measured one in two of them, but three times too small in YFe₂, and in 29 crystals whose d ln m/d ln V was 1 or more, another meta-GGA found no magnetic order in half, and typically differed by a factor of two in the rest."}, "notes": ["The values leave out spin–orbit coupling.", "The remaining notes are on the crystal's structure and ground state.", "r²SCAN puts the magnetic metals Cr, Fe and Co too low in energy beside many of their compounds, so one that has been made can seem unstable, most of all where that element is among its competing phases.", "r²SCAN can give a metal moments that are too large, or that the real one lacks, and can choose the wrong order."], "structure": {"cell": {"a": 3.694, "b": 3.736, "c": 3.777}, "sites": [["Ta", "1a", 0, 0, 0], ["Co", "1f", 0.5, 0.5, 0], ["Ni", "1g", 0, 0.5, 0.5], ["Ir", "1d", 0.5, 0, 0.5]], "relaxed_in": "r²SCAN", "starting_structure": "a calculated one from the Alexandria database"}, "values": {"log_moment_slope_with_log_volume": 2.38, "hydrostatic_bulk_modulus_GPa": 266}, "ground_state": {"method": "r²SCAN", "program": "dft", "energy_above_hull_meV_per_atom": 4, "magnetic_order": "ferromagnetic"}, "notes_on_the_results": {"notes": ["With 2% less and more volume (steps of 0.02 in ln V), and the shape and atoms relaxed, in the same magnetic order, the pressure changes by +5.58 and −5.05 GPa, which is a bulk modulus of 266 GPa. Each 1% of volume changes a by 0.31%, b by 0.41% and c by 0.27%.", "The integral of the spin density's size, which is 0.45 μB per atom, changes by −4.62% when squeezed and by +4.91% when stretched, so d ln m/d ln V is 2.38. The net moment changes by −0.020 and +0.021 μB per formula unit."]}, "run_times": {"this_property": ["r²SCAN relaxation in a fixed cell, 6 runs (4 atoms, 4,056 k-points, spin-polarised, 1 step): 12 to 24 s each on 16 vCPUs (AMD EPYC), summing to 1.9 min."]}}